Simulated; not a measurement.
{"formula": "SrYCuTe3", "space_group": "P2_1/m", "property": "orbital make-up of the electronic states", "method": {"name": "r²SCAN+rVV10, with Löwdin's projections of the states", "program": "our DFT code", "known_error": "In our tests on 61 crystals, our DFT code and VASP agreed within 0.05 eV on a centre and 1 point on a share nine times in ten, but another choice of orbitals often changes a share by 10 to 60% of itself, and typically moves a centre by 0.1 eV, or by 0.3 for an early metal's d and 0.7 for a metal's p."}, "notes": ["Our DFT code projects the states on free atoms' orbitals, made orthogonal by Löwdin's method, and our own script averages over energy, so counts and shares are approximate.", "A shell's centre is the mean energy of the middle 80% of its filled states, over all its element's atoms, and its marks are the means around their 10% and 90% points. Its count includes its share of the bonds, so a formally empty shell has one too.", "Energies are from the valence-band top, and states are counted down to −12 eV, or −17 for Y 4d, Te 5s and Te 5p. A shell may have gaps between its marks, so its centre is a mean and needn't be a level. Weight in a distant band can pull a mark far out, and the centre too.", "The shares of the highest filled and the lowest empty state are means over any states that are degenerate with them. Those within 0.3 eV can differ, since a flatter band nearby can outweigh that state.", "The rest of the states lies in shells that aren't named, such as most elements' outer s, or in no orbital, as between the atoms. Most metals' empty p shells aren't projected on, so their neighbours' counts and shares take in part of that weight.", "The empty d shell of Sr is projected on for the shares, and not for the counts.", "The d shells of Sr and Y are wide enough to take in part of the neighbours' states, so their weight in the filled states can be too high.", "These states are calculated without spin–orbit coupling, which would split Te 5p.", "The remaining notes are on the crystal's structure and ground state.", "r²SCAN+rVV10 puts Cu's and Ag's filled d levels too high, so such a compound's gap is typically 0.6 to 1.1 eV too narrow, and can close."], "values": {"filled_shells": {"Y 4d": {"electrons_per_atom": 1.9, "centre_eV": null, "lower_mark_eV": null, "upper_mark_eV": -1.4}, "Cu 3d": {"electrons_per_atom": 9.9, "centre_eV": -2.24, "lower_mark_eV": -3.4, "upper_mark_eV": -1.1}, "Te 5s": {"electrons_per_atom": 1.8, "centre_eV": -11.17, "lower_mark_eV": -11.6, "upper_mark_eV": -9.7}, "Te 5p": {"electrons_per_atom": 4.9, "centre_eV": -2.74, "lower_mark_eV": -4.3, "upper_mark_eV": -1.0}}, "shares_within_0.3_eV_of_the_valence_band_top_percent": {"Te 5p": 57, "Cu 3d": 32, "Sr 4d": 4, "Y 4d": 4, "the rest": 2}, "shares_within_0.3_eV_of_the_conduction_band_bottom_percent": {"Y 4d": 62, "Sr 4d": 23, "Te 5p": 8, "Cu 3d": 1, "the rest": 6}, "shares_of_the_highest_filled_state_percent": {"Te 5p": 61, "Cu 3d": 31, "Sr 4d": 4, "Y 4d": 3, "the rest": 1}, "shares_of_the_lowest_empty_state_percent": {"Y 4d": 61, "Sr 4d": 23, "Te 5p": 7, "Cu 3d": 2, "the rest": 6}}, "structure": {"cell": {"a": 9.071, "b": 4.318, "c": 9.628, "beta": 103.74}, "sites": [["Sr", "2e", 0.1855, 0.25, 0.2452], ["Y", "2e", 0.674, 0.25, 0.1634], ["Cu", "2e", 0.0746, 0.25, 0.577], ["Te", "2e", 0.0977, 0.25, 0.8628], ["Te", "2e", 0.5643, 0.25, 0.8312], ["Te", "2e", 0.7755, 0.25, 0.484]], "relaxed_in": "r²SCAN+rVV10", "starting_structure": "a calculated one from the Alexandria database"}, "ground_state": {"method": "r²SCAN+rVV10", "program": "our DFT code", "energy_above_hull_meV_per_atom": 15, "magnetic_order": "none"}, "notes_on_the_results": {"notes": ["Part of Y 4d lies far down, among the s bands, which pull its lower mark down to −9.6 eV, and can pull its centre too, which comes out at −3.29 eV, so neither is given as a value.", "The remaining notes are on the crystal's structure and ground state.", "The crystal lies 15 meV per atom above another structure of this formula, one from our own calculations in space group Cmcm."]}, "run_times": {"this_property": ["Our DFT code, r²SCAN+rVV10 single point with density of states, 2 runs (12 atoms, 84 k-points, 546-point k-mesh for the density of states): 47 to 57 s each on 16 vCPUs (AMD EPYC).", "Of these, the runs added for the analysis of the shells (methods run: r²SCAN+rVV10) used 13 vCPU-minutes.", "Of these, the runs added for the analysis of the band edges (methods run: r²SCAN+rVV10) used 15 vCPU-minutes.", "A calculation may also rest on runs that weren't added for it."]}}